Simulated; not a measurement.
{"formula": "As2O5", "space_group": "P2_12_12_1", "property": "elastic stiffness", "method": {"name": "r²SCAN, from the stresses under strains of about 1% with the atoms relaxed, at 0 K", "program": "dft", "known_error": "In our tests of r²SCAN on semiconductors and insulators without moments, the bulk modulus was typically 6% from the measured one (167 crystals), and the shear modulus 4%, mostly too high (57)."}, "notes": ["The constants are the independent ones, in Voigt's notation, with x along a and y in the plane of a and b.", "The first three moduli are a polycrystal's, as Hill's means of Reuss's and Voigt's bounds, and they give the sound speeds and the Debye temperature. The hydrostatic bulk modulus is a single crystal's, in the limit of zero pressure. The minimum conductivity is Cahill's estimate of what vibrations alone would carry in the same solid fully disordered, at high temperature, and isn't the crystal's.", "An elastically stable crystal can still have unstable vibrations.", "The remaining notes are on the crystal's structure and ground state.", "The gap in r²SCAN is typically 20 to 30% too narrow, by our tests."], "caution": "Some of these results are doubtful; see the notes after them.", "values": {"bulk_modulus_GPa": 96.9, "shear_modulus_GPa": 46.2, "young_modulus_GPa": 120, "poisson_ratio": 0.29, "elastically_stable": true, "elastic_constants_GPa": {"C11": 222, "C12": 77.5, "C13": 75.1, "C22": 89.5, "C23": 90.1, "C33": 150, "C44": 74.7, "C55": 71.3, "C66": 73.5}, "density_g_per_cm3": 4.46, "hydrostatic_bulk_modulus_GPa": 88.6, "bulk_modulus_bounds_GPa": [88.6, 105], "shear_modulus_bounds_GPa": [33.9, 58.5], "universal_anisotropy_index": 3.8, "bulk_over_shear_modulus": 2.1, "young_moduli_along_x_y_z_GPa": [155, 29.7, 59.3], "linear_compressibilities_along_x_y_z_per_TPa": [0.86, 10.5, -0.07], "longitudinal_sound_speed_km_per_s": 5.96, "transverse_sound_speed_km_per_s": 3.22, "mean_sound_speed_km_per_s": 3.59, "debye_temperature_K": 464, "minimum_lattice_thermal_conductivity_W_per_m_K": 1.3}, "measured": ["Measured: Debye temperature 240 K (measured at about half the Debye temperature).", "Measured: Debye temperature 240 K (calorimetric, Debye fit near T = 0.3 theta).", "Measured: bulk modulus 78.1 GPa.", "Measured on As2O5 (phase not stated): density 4.32 g/cm³ (amorphous powder).", "Measured on As2O5 (amorphous): density 4.32 g/cm³ (298 K)."], "structure": {"cell": {"a": 4.643, "b": 8.49, "c": 8.692}, "sites": [["As", "4a", 0.1156, 0.0326, 0.284], ["As", "4a", 0.1221, 0.6528, 0.902], ["O", "4a", 0.0492, 0.0049, 0.4748], ["O", "4a", 0.0965, 0.3161, 0.5408], ["O", "4a", 0.1392, 0.1088, 0.7538], ["O", "4a", 0.1755, 0.52, 0.3306], ["O", "4a", 0.2109, 0.2233, 0.2525]], "relaxed_in": "r²SCAN", "starting_structure": "a measured one from the Crystallography Open Database"}, "ground_state": {"method": "r²SCAN", "program": "dft", "energy_above_hull_meV_per_atom": 0, "magnetic_order": "none"}, "notes_on_the_results": {"notes": ["The crystal is so anisotropic that its polycrystal's shear modulus, and what follows from that, is only a rough guide."]}, "run_times": {"this_property": ["r²SCAN relaxation in a fixed cell for the elastic constants, 7 runs (28 atoms, 60 k-points): from 42 s (6 steps) to 63 s (4 steps) on 16 vCPUs (AMD EPYC), summing to 5.7 min."]}}